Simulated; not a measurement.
{"formula": "InAlSb2", "space_group": "I-42d", "property": "core-level shift in X-ray photoemission", "of": {"line": "In 3d", "reference": "indium, in space group 139"}, "method": {"name": "r²SCAN without spin–orbit coupling, with a core electron taken out of one atom in a supercell of 64 atoms, and the valence electrons relaxed (ΔSCF). Our own script subtracts the reference crystal's result", "program": "VASP 6.6.1, with our DFT code and pydefect 0.10.1 for a charged supercell's images", "known_error": "In our tests on 31 lines of mostly covalent crystals with a gap and no oxygen or halogen, it missed the measured shifts by 0.3 eV on average, usually too high, and by about 0.9 in diamond, AlN and ZnS, while in ionic oxides most shifts were about 1 eV too high."}, "notes": ["The hole leaves the supercell charged. The screening part includes a correction of +0.14 eV for its periodic images, with the electrons' permittivity of 11.8 to 12.0 that our DFT code gives in r²SCAN.", "Counted from the valence band's top, as the known error's measurements of such crystals are too, a shift tells as much of that top as of the atom's charge. Counted from the Fermi level, as most spectra are, the line would lie higher by up to that top's real distance from the conduction band. The top is r²SCAN's, whose error differs between kinds of state, so a small shift between two crystals with unlike tops may be the functional's.", "If the valence band's top is mainly of the p states of Sb, spin–orbit coupling would raise it, and the shift with it, by tenths of an eV.", "A positive shift is a higher binding energy than the reference's. The initial-state part is from the level's depth in the ground state, and the screening part is positive where the hole is screened less well than in the reference. Satellites, vibrations and surfaces are left out.", "The level's depth is from the crystal's own cell, and the screening part from two runs of the supercell with the same settings, with the hole and without. There the hole's atom is a species of its own, and the others may have softer PAW files.", "The reference was calculated at its measured structure.", "The remaining notes are on the crystal's structure and ground state.", "Without spin–orbit coupling, a narrow gap in r²SCAN+rVV10 of a compound of Sb, Te, Hg or Tl can be too wide as well as too narrow.", "With spin–orbit coupling a gap in r²SCAN+rVV10 is usually too narrow, so it needn't be nearer the real one than the gap without."], "structure": {"cell": {"a": 6.335, "c": 12.634}, "sites": [["In", "4a", 0, 0, 0], ["Al", "4b", 0, 0, 0.5], ["Sb", "8d", 0.271, 0.25, 0.125]], "relaxed_in": "r²SCAN+rVV10", "starting_structure": "a calculated one from the Alexandria database"}, "values": {"binding_energy_from_the_valence_band_top_eV": 444.05, "binding_energy_shift_eV": 0.15, "initial_state_part_eV": -0.28, "screening_part_eV": 0.43, "counted_from": "the valence band's top", "reference_counted_from": "the Fermi level"}, "ground_state": {"method": "r²SCAN+rVV10", "program": "our DFT code", "energy_above_hull_meV_per_atom": 0, "magnetic_order": "none"}, "run_times": {"this_property": ["Our DFT code, r²SCAN DFPT permittivity and Born charges with their ground state (8 atoms, 147 k-points, 8×8×8 k-mesh for the density and further k-points of its own for the field's response): 43 s on 16 vCPUs (AMD EPYC).", "pydefect, image-charge correction: 3 s on 4 vCPUs (Intel Xeon).", "Its runs, timed or not, include those on its reference."]}}